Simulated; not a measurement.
{"formula": "BiO(IO3)", "space_group": "Pca2_1", "property": "relaxed structure and ground state", "method": {"name": "vdW-DF2", "program": "VASP 6.6.1", "in_general": "The crystal is relaxed with density functional theory in VASP, a plane-wave PAW code, using vdW-DF2, a nonlocal van der Waals functional, with spin. DFT starts from a learned potential's guess (PET-MAD or PET-OMat) where that lies near the starting structure, and from the starting structure too where the guess goes far. A few collinear magnetic orders are tried wherever a moment survives, and the relaxation keeps the starting symmetry unless such an order lowers it. All this is at 0 K, for perfectly ordered crystals, without zero-point energy, spin–orbit coupling or a Hubbard U. VASP gives the energies, forces and stresses, and our own optimiser moves the atoms and the cell, with the stress corrected for the finite cutoff.", "caveats": ["Spin–orbit coupling, which is left out, may narrow this gap. In our tests on 266 insulators with bismuth, pooled over methods from PBE and r²SCAN to hybrids and G₀W₀, it took 0.45 eV off the gap in the median, and up to 1.7."]}, "values": {"volume_Å3_per_atom": 16.43, "density_g_per_cm3": 6.74, "formation_energy_eV_per_atom": -0.882, "band_gap_eV": 2.41, "least_direct_gap_eV": 2.54, "magnetic_order": "none"}, "structure": {"cell": {"a": 5.849, "b": 11.397, "c": 5.916}, "sites": [["Bi", "4a", 0.02, 0.109, 0], ["I", "4a", 0.0012, 0.366, 0.4757], ["O", "4a", 0.1261, 0.2215, 0.3767], ["O", "4a", 0.1513, 0.7063, 0.2178], ["O", "4a", 0.2378, -0.0001, 0.7337], ["O", "4a", 0.2557, 0.4371, 0.1275]], "relaxed_in": "vdW-DF2", "starting_structure": "a measured one from the Crystallography Open Database", "before_relaxation": {"space_group": "Pca2_1", "cell": {"a": 5.658, "b": 11.039, "c": 5.748}, "sites": [["Bi", "4a", 0.0209, 0.1104, 0], ["I", "4a", 0.0023, 0.3671, 0.4755], ["O", "4a", 0.1206, 0.2196, 0.3801], ["O", "4a", 0.152, 0.7021, 0.2179], ["O", "4a", 0.2336, 0.0032, 0.7279], ["O", "4a", 0.2474, 0.4328, 0.1276]]}}, "measured": ["Measured at an unlisted temperature: a = 5.658 Å, b = 11.039 Å and c = 5.748 Å (Nguyen et al., Journal of the American Chemical Society, 2011; COD 4106584). The relaxed volume is 9.8% larger. In the measured cell, the relaxed fractional coordinates put every atom within 0.07 Å of its measured place."], "notes_on_the_results": {"notes": ["Relaxed BiO(IO₃): space group Pca2_1, 24 atoms in the primitive cell, 16.43 Å³ per atom, 6.74 g/cm³", "Neighbours: Bi has 7 O at 2.34 to 2.87 Å [1 more O at 3.28 Å]. I has 3 O (1 at 1.87, 1 at 1.88 and 1 at 1.89 Å) [IO₃ trigonal pyramid]. O1 has 1 I at 1.89 Å and 2 Bi at 2.54 and 2.64 Å. O2 has 1 I at 1.88 Å and 1 Bi at 2.87 Å (I–O–Bi 127°). O3 has 4 Bi at 2.34 to 2.60 Å. O4 has 1 I at 1.87 Å. The shortest Bi–Bi distance is 3.84 Å.", "The strongest bonds, judged by their lengths, form layers, and the shortest contact between those is I–O at 2.85 Å.", "Formation energy: −0.882 eV per atom, from rhombohedral Bi (space group R-3m), solid I₂ (space group Cmce) and O₂ molecules.", "Magnetism: no moments survive from a start with parallel spins.", "Band gap (vdW-DF2): 2.41 eV, indirect, from a point near k = (0.41, 0.5, 0) to the zone-boundary point k = (0, 0.5, 0). The least direct gap is 2.54 eV, at the zone-boundary point k = (0, 0.5, 0). Spin–orbit coupling, which is left out, may narrow this gap. In our tests on 266 insulators with bismuth, pooled over methods from PBE and r²SCAN to hybrids and G₀W₀, it took 0.45 eV off the gap in the median, and up to 1.7. Here k is in the reciprocal axes of the conventional cell."]}, "run_times": {"this_calculation": ["VASP, vdW-DF2 single point (24 atoms, 18 k-points, spin-polarised, light settings): 2.2 min on 32 vCPUs (Intel Xeon).", "The learned potential PET-OMat, finite-difference Hessian to precondition DFT's relaxation, 2 runs (24 atoms): 12 to 13 s each on 4 vCPUs (AMD EPYC).", "VASP, vdW-DF2 relaxation, 2 runs (24 atoms): 5.5 min (48 k-points, 3 steps) and 12 min (18 k-points, 9 steps) on 32 vCPUs (AMD EPYC).", "VASP, vdW-DF2 single point with band energies (24 atoms, 24 k-points, bands at 128 k-points): 8.3 min on 32 vCPUs (AMD EPYC).", "Together these used 15 vCPU-hours."]}}